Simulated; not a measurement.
{"material": "Pm-3m BaZrO₃(110) on P4/mmm TiAl(110)", "what": "A dielectric film's permittivity, and the inverse capacitance of its ideal interface, calculated in r²SCAN+rVV10", "check_against_measurements": "The interface capacitance from this method failed its check against measurements, so it is only an ideal, abrupt interface's and shouldn't be taken for a real device's. On six measured capacitors it did worse than guessing, being about 60 m²/F too low for two of amorphous Al₂O₃, for which sapphire stood in, and from 7 too low to 9 too high for the others. The permittivities were far better than guessing, but also missed the bars that were set beforehand: the static one through a few crystals with soft modes, and the electronic one narrowly.", "cell": {"method": "Both lattices are from r²SCAN+rVV10 in VASP, and the electrode is strained to fit the film. This is the pair's smallest fit, whose faces needn't be those that would grow. The learned potential PET-MAD, with D3's dispersion, relaxed 32 placings and chose the endings and how the two lie. r²SCAN+rVV10 in our DFT code then relaxed the stack to 0.01 eV/Å, within any symmetry that it nearly had, and with the electrode's last 3 Å held where that potential left it. The DFT runs have no spin. It wasn't searched for unstable modes, and nothing tests whether the two would react.", "film": {"bulk_lattice_lengths_A": [4.195, 4.195, 4.195], "atoms": 80, "thickness_between_outer_atoms_A": 23.1, "plane_at_the_interface_before_relaxing": "2 O"}, "electrode": {"bulk_lattice_lengths_A": [2.806, 2.806, 4.061], "atoms": 30, "thickness_between_outer_atoms_A": 8.0, "plane_at_the_interface_before_relaxing": "3 Ti and 3 Al", "strain_in_the_plane": "+3.3% and −0.4%"}, "shortest_distance_across": "1.85 Å, from the electrode's Al to the film's O"}, "with_frozen_ions": {"method": "r²SCAN+rVV10, with electrons and then holes drawn in by a charged sheet over the film. The ions are frozen.", "program": "our DFT code", "no_value": "The gate changed the filling of the film's own levels by more than our limit, which is 2% of the added carriers, with both electrons and holes. That says nothing of a real stack's leakage, since this functional's gaps are too narrow and the levels may belong to the film's cut faces."}, "bulk_crystal": {"method": "The dielectric response of the film's bulk crystal in r²SCAN+rVV10, along the film's normal, at 0 K and in a fixed cell", "program": "our DFT code", "known_error": "Against measurements, the electronic value was 5% too high on average (41 crystals). The static one was a median of 5% off (43), but up to 60% too high where a mode is soft, and over three times too high in rutile.", "pressure_at_this_lattice_GPa": -0.2, "static_permittivity": 50.1, "electronic_permittivity": 4.51}, "structure": {"about": "As relaxed above. The first 80 atoms are the film's.", "cell_in_the_plane_A": [[4.195, 0.0], [0.0, 11.864]], "symbols": "O Ba Zr O O O Ba Zr O O O Ba Zr O O O Ba Zr O O O Ba Zr O O O Ba Zr O O O Ba Zr O O O Ba Zr O O O Ba Zr O O O Ba Zr O O O Ba Zr O O O Ba Zr O O O Ba Zr O O O Ba Zr O O O Ba Zr O O O Ba Zr O O Ti Al Ti Al Ti Al Ti Al Ti Al Ti Al Ti Al Ti Al Ti Al Ti Al Ti Al Ti Al Ti Al Ti Al Ti Al", "positions_A": "2.09 1.78 38.24; -0.01 3.00 37.30; 2.09 0.19 37.16; -0.01 11.69 37.29; 2.09 4.25 35.90; 2.09 1.25 35.50; -0.01 -0.01 34.20; 2.09 3.00 34.27; -0.01 2.93 34.26; 2.09 1.56 32.67; 2.09 4.51 32.85; -0.01 2.97 31.29; 2.09 0.01 31.28; -0.01 -0.02 31.29; 2.09 4.40 29.85; 2.09 1.42 29.75; -0.01 0.00 28.32; 2.09 2.96 28.32; -0.01 2.96 28.32; 2.09 1.52 26.80; 2.09 4.48 26.87; -0.01 2.96 25.36; 2.09 0.00 25.36; -0.01 0.00 25.35; 2.09 4.40 23.91; 2.09 1.44 23.83; -0.01 -0.01 22.40; 2.09 2.96 22.39; -0.01 2.94 22.37; 2.09 1.51 20.83; 2.08 4.50 20.98; 0.01 2.97 19.44; 2.07 11.84 19.42; 4.17 11.84 19.38; 2.12 4.35 18.09; 2.05 1.41 17.82; 4.08 11.87 16.61; 2.15 3.01 16.43; 0.02 3.06 16.34; 1.93 4.72 15.29; 2.09 7.71 38.24; -0.01 8.93 37.30; 2.09 6.13 37.16; -0.01 5.76 37.29; 2.09 10.19 35.90; 2.09 7.18 35.50; -0.01 5.92 34.20; 2.09 8.93 34.27; -0.01 8.86 34.26; 2.09 7.49 32.68; 2.09 10.44 32.85; -0.01 8.90 31.29; 2.09 5.95 31.28; -0.01 5.91 31.29; 2.09 10.33 29.85; 2.09 7.36 29.75; -0.01 5.93 28.32; 2.09 8.90 28.32; -0.01 8.89 28.32; 2.09 7.44 26.80; 2.09 10.41 26.86; -0.01 8.90 25.37; 2.09 5.93 25.36; -0.01 5.93 25.35; 2.09 10.36 23.89; 2.09 7.39 23.84; -0.01 5.93 22.41; 2.09 8.90 22.40; -0.01 8.91 22.37; 2.09 7.46 20.88; 2.08 10.41 20.92; -0.01 8.87 19.44; 2.09 5.94 19.45; -0.01 5.95 19.49; 2.12 10.27 17.94; 2.07 7.38 17.88; -0.01 5.88 16.68; 2.08 8.87 16.34; 0.00 8.59 16.11; 1.72 10.66 15.14; 0.32 7.78 6.02; 2.42 9.76 6.00; 0.32 9.76 7.95; 2.42 7.78 7.91; 0.31 7.73 9.89; 2.41 9.73 9.87; 0.31 9.77 11.76; 2.36 7.75 11.87; 0.15 7.97 13.96; 2.39 9.82 13.60; 0.32 11.73 6.02; 2.42 1.85 6.00; 0.32 1.85 7.95; 2.42 11.74 7.91; 0.34 11.75 9.85; 2.44 1.89 9.88; 0.39 1.88 11.77; 2.46 11.76 11.76; 0.51 11.67 13.64; 2.50 1.75 13.69; 0.32 3.82 6.02; 2.42 5.80 6.00; 0.32 5.80 7.95; 2.42 3.83 7.91; 0.33 3.87 9.91; 2.41 5.80 9.96; 0.27 5.78 12.00; 2.43 3.85 11.96; 0.47 3.61 14.01; 2.26 5.93 13.92"}, "run_times": ["structure search with the learned potential PET-MAD and D3 (110 atoms): 283 s on 16 vCPUs (AMD EPYC).", "r²SCAN+rVV10 relaxation of the stack in our DFT code (110 atoms): 370 s on 16 vCPUs (AMD EPYC).", "r²SCAN+rVV10 gating of the stack with frozen ions in our DFT code, 2 runs (110 atoms): 437 to 559 s each on 16 vCPUs (AMD EPYC).", "r²SCAN+rVV10 dielectric response of the bulk crystal in our DFT code (5 atoms): 16 s on 16 vCPUs (AMD EPYC)."]}